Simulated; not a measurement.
{"series": "Guests making the same hops into vacancies of amorphous Ta₄N₅, in which only the guest changes", "guest": "Y", "host": "amorphous Ta₄N₅", "what": "One Y atom on a site of Ta, hopping into a vacancy of that site's element beside it. A real glass needn't diffuse by vacancies, which can close up, above all when it's warm.", "method": "Plane-wave PAW DFT in our DFT code, in neutral cells at the host's own lattice, with a Gaussian smearing of 0.1 eV and no vibrational terms. r²SCAN relaxed the atoms to about 0.025 eV/Å, and ran climbing-image elastic bands to 0.06, at the one k-point (¼, ¼, ¼) and without the program's default test that a top has only one unstable direction. Its energies are single points with a search for lower electronic states, on a shifted 2×2×2 mesh, with a smooth cutoff centred on 510 eV, and are extrapolated to no smearing. PBEsol and RPBE have the same structures, scaled to the host's volume in that functional, with no relaxation or search of their own, so a very low barrier can come out negative. They start from r²SCAN's state, or for a foreign guest from V to Ni afresh, with a moment on it.", "search": "The learned potential PET-MAD-S 1.6 tried 24 random vacancies, each with up to three of its nearest like atoms. 24 stayed open at both ends of a hop with a barrier, and each took its easiest such hop. r²SCAN ran 12 of them for the host's own atom, and these are among those that it confirmed. So they aren't a fair sample of all its sites, and probably favour that atom over a guest. A guest starts from that atom's band. The potential also relaxed three bowed paths for it, and r²SCAN ran the lowest that went another way, if that was about as low. Other neighbours' hops, and the vacancy's way back round the guest, weren't tried.", "definitions": "The substitution energy is that of exchanging a host atom for the guest, with both elements as reservoirs. It and the binding count from any lower state to which the host relaxed once its atom was put back (host_settled_by_eV). A vacancy's formation energy is against its own element too. The binding is positive where the guest makes the vacancy cheaper to form. The barrier is the path's top over its start. The activation over the host's own atom is the guest's barrier, less that atom's on the same hop and less the binding. An element's reference is its crystal, relaxed in each functional: hexagonal close-packed Y (μB an atom: 0.7 in r²SCAN, though the real metal is no magnet); body-centred cubic Ta. A rate is (kT/h) exp(−barrier/kT), with that prefactor assumed, for a guest that is already at the start. It ignores the hop back, and so is no rate of diffusion. Neighbours lie within 0.45 Å of the sum of the two covalent radii. Charges and volumes are Bader's, and are null where the program warned of unstable basins at or beside the guest, and for Be, whose charges proved erratic. Moments are Hirshfeld's, and in a host that is otherwise no magnet a small one on the cell alone may be an artefact. atoms_near lists those within 3.6 Å of the guest, by their x, y and z from it in Å. band is at the one k-point, and gives each image's distance of the guest from its start in Å, and its energy in eV. Of the other bands, an unfinished one was usually stopped as too high, so its top is no saddle, and one to no well ends under 0.05 eV below its top. band's_warnings are the program's own codes. estimated_change_at_a_relaxed_volume_eV comes from the pressures and the bulk modulus, and isn't included in any value.", "lab_check": "This sort of host hasn't been checked. In metallic glasses, changes between guests in the main method's mean activation over the host's own atom missed those in measured activation energies of diffusion by 105% of their size.", "known_errors": "Sites differ, and one guest's barriers in one host scatter by a median 60% of their mean. A missed path leaves a barrier too high. Twice as many bowed paths from another seed moved 48 barriers by a mean of 0.000 eV (0.0% of their mean size). Going from the one k-point to the mesh moved 1309 barriers of voids and vacancies by a mean of 0.05 eV (5% of their mean size), and a 3×3×3 mesh then moved 16 voids' barriers by a mean of 0.02 eV (1% of their mean size). VASP's r²SCAN, on the same structures, differed from 23 barriers by a mean of 0.005 eV (0.5% of their mean size). The test of a top's order left 13 voids' barriers unchanged, 12 of them in metallic glasses. Three more, in trial cells of nitrides, gave no comparison, as the repeat found a lower start. No larger cell was tried.", "the_host": {"cells": "3 periodic cells with no surface, chosen from four or five for a low energy and no strong Bragg peak, though so small a cell can be partly ordered or demixed. Learned potentials quenched them from the melt (NEP89, under 1 GPa, at about 600 K/ps), with springs to keep hot anions from pairing. The learned PET-MAD-S 1.6 annealed each briefly and kept whichever of 330 or more local disturbances, swaps of unlike atoms among them, lowered it, and r²SCAN relaxed it to about zero stress. Such a glass can still settle further, and a deposited film can be more porous, less pure or crystalline.", "atoms_in_a_cell": {"N": 65, "Ta": 52}, "in_r²SCAN_without_spin": {"density_g_cm3": 12.26, "one_cell's_rough_bulk_modulus_GPa": 240, "states_at_the_Fermi_level_per_eV_and_atom": 0.22, "mean_Bader_charges_e": {"N": -1.66, "Ta": 2.08}}}, "over_the_hops": {"on_Ta_sites": {"substitution_energy_eV": {"count": 4, "mean": {"r²SCAN": -0.95, "PBEsol": -0.81, "RPBE": -0.84}, "r²SCAN's_range": [-1.75, -0.18], "r²SCAN's_standard_error": 0.32, "methods'_agreement_beyond_0.05_eV": {"on_each_member's_sign": {"agree": 4, "disagree": 0}, "on_each_pair's_order": {"agree": 5, "disagree": 0, "too_close_to_tell": 1}}}, "binding_to_the_vacancy_eV": {"count": 2, "mean": {"r²SCAN": 0.22, "PBEsol": 0.21, "RPBE": 0.22}, "r²SCAN's_range": [-0.31, 0.74], "r²SCAN's_standard_error": 0.53, "methods'_agreement_beyond_0.05_eV": {"on_each_member's_sign": {"agree": 2, "disagree": 0}, "on_each_pair's_order": {"agree": 1, "disagree": 0}}}, "barrier_eV": {"count": 2, "mean": {"r²SCAN": 1.13, "RPBE": 1.06}, "r²SCAN's_range": [0.79, 1.48], "r²SCAN's_standard_error": 0.35, "methods'_agreement_beyond_0.05_eV": {"on_each_member's_sign": {"agree": 2, "disagree": 0}, "on_each_pair's_order": {"agree": 1, "disagree": 0}}}, "activation_over_the_host's_own_atom_eV": {"count": 2, "mean": {"r²SCAN": -0.45, "PBEsol": -0.44, "RPBE": -0.47}, "r²SCAN's_range": [-1.3, 0.4], "r²SCAN's_standard_error": 0.85, "methods'_agreement_beyond_0.05_eV": {"on_each_member's_sign": {"agree": 2, "disagree": 0}, "on_each_pair's_order": {"agree": 1, "disagree": 0}}}}}, "hops": [{"hop": 1, "cell": 1, "between_sites_of": "Ta", "barrier_eV": {"r²SCAN": 0.79, "PBEsol": 0.79, "RPBE": 0.77}, "end_over_start_eV": {"r²SCAN": 0.01, "PBEsol": 0.06, "RPBE": 0.11}, "substitution_energy_eV": {"r²SCAN": -0.94, "PBEsol": -0.6, "RPBE": -0.81}, "binding_to_the_vacancy_eV": {"r²SCAN": 0.74, "PBEsol": 0.78, "RPBE": 0.67}, "activation_over_the_host's_own_atom_eV": {"r²SCAN": -1.3, "PBEsol": -1.48, "RPBE": -1.24}, "barrier_of_the_host's_own_atom_eV": {"r²SCAN": 1.34, "PBEsol": 1.49, "RPBE": 1.34}, "vacancy's_formation_energy_with_no_guest_eV": {"PBEsol": 1.95, "RPBE": 0.97}, "log10_of_the_hop's_rate_per_s": {"100 °C": {"r²SCAN": 2.3, "PBEsol": 2.2, "RPBE": 2.5, "spread": 0.3}, "400 °C": {"r²SCAN": 7.3, "PBEsol": 7.2, "RPBE": 7.4, "spread": 0.2}}, "in_r²SCAN": {"with_no_vacancy": {"distance_from_the_site_Å": 0.1, "neighbours": {"N": {"count": 7, "shortest_Å": 2.22, "mean_Å": 2.4}, "Ta": {"count": 11, "shortest_Å": 2.99, "mean_Å": 3.37}}, "charge_e": 1.96, "volume_Å³": 11.8, "moment_μB": 0.0}, "at_the_start": {"neighbours": {"N": {"count": 7, "shortest_Å": 2.16, "mean_Å": 2.42}, "Ta": {"count": 11, "shortest_Å": 3.05, "mean_Å": 3.49}}, "charge_e": 2.05, "volume_Å³": 12.5, "moment_μB": 0.0, "atoms_near": "N -1.28 1.63 -0.60; N -0.11 -1.19 1.95; N -0.91 -2.08 -0.54; N 1.74 1.46 -0.79; N 0.45 1.58 1.81; N 1.91 -1.48 -0.63; N -0.08 -0.29 -2.77; Ta 0.61 -2.90 0.70; Ta 0.12 3.01 -1.24; Ta 2.15 2.34 1.07; Ta 0.86 0.19 3.24; Ta -1.67 1.25 -2.71; Ta 1.52 1.19 -2.90; Ta -1.55 -1.86 -2.51; Ta 1.51 -1.77 -2.69"}, "at_the_top": {"neighbours": {"N": {"count": 5, "shortest_Å": 2.1, "mean_Å": 2.32}, "Ta": {"count": 11, "shortest_Å": 3.18, "mean_Å": 3.55}}, "charge_e": 2.09, "volume_Å³": 13.2, "moment_μB": 0.0, "atoms_near": "N -0.45 1.78 -1.03; N 0.72 -1.28 1.70; N -0.01 -2.07 -0.94; N 1.22 1.55 1.44; N -1.90 0.02 1.68; Ta -1.02 -1.38 2.68; Ta 1.51 -2.81 0.33; N 2.59 1.51 -1.22; N -2.79 -1.71 -0.04; N 0.74 -0.27 -3.21; N 2.83 -1.43 -0.95; Ta 1.74 0.20 2.88; N -2.19 -0.34 -2.57; Ta -0.82 1.32 -3.11; Ta -0.71 -1.85 -2.92; N -1.51 2.89 1.39; Ta 1.00 3.01 -1.62"}, "moving_most_across_the_top": "the guest", "at_the_end": {"neighbours": {"N": {"count": 7, "shortest_Å": 2.13, "mean_Å": 2.43}, "Ta": {"count": 12, "shortest_Å": 3.13, "mean_Å": 3.48}}, "charge_e": 2.05, "volume_Å³": 12.5, "moment_μB": 0.0}, "jump_Å": 1.9, "neighbours_left_behind": 8, "other_atoms_that_moved_over_1_Å": ["N 1.1"], "band": [[0.0, 0.0], [0.1, 0.09], [0.5, 0.52], [0.9, 0.77], [1.4, 0.53], [1.7, 0.25], [1.9, 0.12], [1.9, 0.0]], "moved_with_spin": false, "rise_in_the_cell's_pressure_from_start_to_top_GPa": 0.03, "estimated_change_at_a_relaxed_volume_eV": {"barrier": 0.0}}}, {"hop": 2, "cell": 1, "between_sites_of": "Ta", "no_barrier": "From both sites the guest relaxed to within 1 Å of one place, so it makes no hop between them.", "no_binding": "The guest's places with and without the vacancy are 2.6 Å apart, so the difference between two sites would count as binding.", "doubts": ["At the start, the guest lies over 1 Å from its place in the hop of the host's own atom."], "substitution_energy_eV": {"r²SCAN": -0.93, "PBEsol": -0.82, "RPBE": -0.89}, "barrier_of_the_host's_own_atom_eV": {"r²SCAN": 0.24, "PBEsol": 0.23, "RPBE": 0.36}, "vacancy's_formation_energy_with_no_guest_eV": {"r²SCAN": 3.36, "PBEsol": 3.97, "RPBE": 2.84}, "host_settled_by_eV": {"r²SCAN": 0.04}, "in_r²SCAN": {"with_no_vacancy": {"distance_from_the_site_Å": 0.1, "neighbours": {"N": {"count": 5, "shortest_Å": 2.27, "mean_Å": 2.38}, "Ta": {"count": 11, "shortest_Å": 2.94, "mean_Å": 3.39}}, "charge_e": 1.79, "volume_Å³": 13.5, "moment_μB": 0.0}, "at_the_start": {"neighbours": {"N": {"count": 6, "shortest_Å": 2.17, "mean_Å": 2.37}, "Ta": {"count": 9, "shortest_Å": 3.12, "mean_Å": 3.55}}, "charge_e": 2.08, "volume_Å³": 13.2, "moment_μB": 0.0, "atoms_near": "N -0.94 0.82 1.77; N 0.36 -0.87 -1.98; N 2.20 -0.39 0.58; N -0.50 -2.29 0.30; N 1.13 2.07 0.19; N -2.44 1.01 -1.06; Ta 0.60 2.22 2.11; Ta -0.78 -2.65 -1.72; Ta 2.99 1.33 -0.18; Ta 1.90 -0.44 -2.90; Ta -0.60 -0.43 3.43; Ta 2.29 -0.36 2.67"}}}, {"hop": 3, "cell": 3, "between_sites_of": "Ta", "no_barrier": "From both sites the guest relaxed to within 1 Å of one place, so it makes no hop between them.", "no_binding": "The guest's places with and without the vacancy are 2.5 Å apart, so the difference between two sites would count as binding.", "doubts": ["At the start, the guest lies over 1 Å from its place in the hop of the host's own atom."], "substitution_energy_eV": {"r²SCAN": -0.18, "PBEsol": -0.24, "RPBE": -0.21}, "barrier_of_the_host's_own_atom_eV": {"r²SCAN": 0.69, "PBEsol": 0.67, "RPBE": 0.8}, "vacancy's_formation_energy_with_no_guest_eV": {"r²SCAN": 1.88, "PBEsol": 2.37, "RPBE": 1.44}, "in_r²SCAN": {"with_no_vacancy": {"distance_from_the_site_Å": 0.1, "neighbours": {"N": {"count": 5, "shortest_Å": 2.17, "mean_Å": 2.27}, "Ta": {"count": 11, "shortest_Å": 2.96, "mean_Å": 3.4}}, "charge_e": 1.83, "volume_Å³": 12.8, "moment_μB": 0.0}, "at_the_start": {"neighbours": {"N": {"count": 6, "shortest_Å": 2.18, "mean_Å": 2.34}, "Ta": {"count": 10, "shortest_Å": 3.19, "mean_Å": 3.49}}, "charge_e": 2.07, "volume_Å³": 12.6, "moment_μB": 0.0, "atoms_near": "N 0.67 2.08 0.00; N -0.72 -1.23 1.66; N -0.70 0.15 -2.08; N 1.16 -1.57 -1.20; N -1.94 1.14 1.05; N 2.44 -0.09 1.11; Ta -1.55 0.06 2.79; Ta -0.13 -1.52 -2.83; Ta -0.79 2.73 1.52; Ta 3.03 -0.96 -0.70; Ta 2.10 2.29 1.54; N 2.67 0.55 -2.23; Ta -1.84 -2.73 1.30; Ta 0.03 3.31 -1.30"}}}, {"hop": 4, "cell": 3, "between_sites_of": "Ta", "barrier_eV": {"r²SCAN": 1.48, "PBEsol": 1.64, "RPBE": 1.36}, "end_over_start_eV": {"r²SCAN": -0.47, "PBEsol": -0.19, "RPBE": -0.38}, "substitution_energy_eV": {"r²SCAN": -1.75, "PBEsol": -1.56, "RPBE": -1.47}, "binding_to_the_vacancy_eV": {"r²SCAN": -0.31, "PBEsol": -0.36, "RPBE": -0.22}, "activation_over_the_host's_own_atom_eV": {"r²SCAN": 0.4, "PBEsol": 0.6, "RPBE": 0.3}, "barrier_of_the_host's_own_atom_eV": {"r²SCAN": 1.38, "PBEsol": 1.4, "RPBE": 1.28}, "vacancy's_formation_energy_with_no_guest_eV": {"r²SCAN": 1.38, "PBEsol": 1.85, "RPBE": 1.02}, "log10_of_the_hop's_rate_per_s": {"100 °C": {"r²SCAN": -7.0, "PBEsol": -9.2, "RPBE": -5.5, "spread": 3.7}, "400 °C": {"r²SCAN": 2.1, "PBEsol": 0.9, "RPBE": 3.0, "spread": 2.1}}, "in_r²SCAN": {"with_no_vacancy": {"distance_from_the_site_Å": 0.6, "neighbours": {"N": {"count": 6, "shortest_Å": 2.19, "mean_Å": 2.42}, "Ta": {"count": 10, "shortest_Å": 2.92, "mean_Å": 3.36}}, "charge_e": 1.94, "volume_Å³": 13.3, "moment_μB": 0.0}, "at_the_start": {"neighbours": {"N": {"count": 6, "shortest_Å": 2.2, "mean_Å": 2.39}, "Ta": {"count": 10, "shortest_Å": 2.96, "mean_Å": 3.39}}, "charge_e": 1.94, "volume_Å³": 13.0, "moment_μB": 0.0}, "at_the_top": {"neighbours": {"N": {"count": 7, "shortest_Å": 2.12, "mean_Å": 2.48}, "Ta": {"count": 10, "shortest_Å": 2.89, "mean_Å": 3.44}}, "charge_e": 1.99, "volume_Å³": 12.4, "moment_μB": 0.0, "atoms_near": "N 1.22 1.34 1.10; N -1.27 -0.53 1.65; N -0.98 -1.53 -1.22; N -0.05 0.95 -2.25; N 2.00 -0.49 -1.46; N -2.55 1.24 -0.48; Ta -2.72 -0.98 0.14; Ta 1.96 1.61 -1.42; Ta 0.43 -1.19 -2.66; N 1.13 -2.29 1.67; Ta 0.36 1.43 2.98; N 0.84 3.21 -0.77; N -1.45 2.09 2.28; N 1.50 -0.28 3.11; Ta 2.92 0.54 1.83; Ta -0.26 -1.61 3.08; Ta -2.17 0.97 -2.55"}, "moving_most_across_the_top": "the guest", "at_the_end": {"neighbours": {"N": {"count": 6, "shortest_Å": 2.18, "mean_Å": 2.34}, "Ta": {"count": 9, "shortest_Å": 3.06, "mean_Å": 3.34}}, "charge_e": 1.99, "volume_Å³": 12.8, "moment_μB": 0.0}, "jump_Å": 3.25, "neighbours_left_behind": 10, "other_atoms_that_moved_over_1_Å": [], "band": [[0.0, 0.0], [0.4, 0.05], [1.0, 0.3], [1.4, 0.95], [2.0, 1.52], [2.6, 0.69], [3.0, -0.11], [3.2, -0.4]], "moved_with_spin": false, "rise_in_the_cell's_pressure_from_start_to_top_GPa": 0.89, "estimated_change_at_a_relaxed_volume_eV": {"barrier": -0.04}}}], "run_times": ["r²SCAN relaxations and elastic bands in our DFT code, for a hop into a vacancy, 4 runs (116 atoms): 47 to 61 s each on one H200.", "searches for lower electronic states, and single points in r²SCAN, PBEsol and RPBE, in our DFT code, 5 runs (116 to 117 atoms): 42 to 170 s each on one H200.", "a search for paths on the learned potential PET-MAD-S 1.6, 4 runs (116 atoms): 60 to 553 s each on 4 vCPUs (AMD EPYC, Intel Xeon).", "r²SCAN relaxations and elastic bands in our DFT code, for a hop into a vacancy, 4 runs (116 atoms): 22 to 46 s each on one H100.", "searches for lower electronic states, and single points in r²SCAN, PBEsol and RPBE, in our DFT code, 10 runs (116 to 117 atoms): 40 to 117 s each on one H100.", "r²SCAN relaxations in our DFT code, of a guest on the host's site, 4 runs (117 atoms): 206 to 482 s each on 8 vCPUs (AMD EPYC).", "searches for lower electronic states, and single points in r²SCAN, PBEsol and RPBE, in our DFT code (117 atoms): 852 s on 16 vCPUs (AMD EPYC).", "r²SCAN relaxation of an element's crystal in our DFT code, 2 runs (1 to 2 atoms): 11 to 22 s each on 8 vCPUs (AMD EPYC).", "PBEsol relaxation of an element's crystal in our DFT code, 2 runs (1 to 2 atoms): 8 to 14 s each on 8 vCPUs (AMD EPYC).", "RPBE relaxation of an element's crystal in our DFT code, 2 runs (1 to 2 atoms): 9 to 13 s each on 8 vCPUs (AMD EPYC)."]}